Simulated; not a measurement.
{"film": "amorphous In–Ga–Zn oxide (In:Ga:Zn = 10:1:1)", "defect": "one H in an oxygen vacancy", "series": "Single H atoms in oxygen vacancies in amorphous In–Ga–Zn oxide (In:Ga:Zn = 10:1:1), from site to site", "method": "Plane-wave PAW DFT in our DFT code, at the one k-point (¼, ¼, ¼) and at the film's own fixed lattice. r²SCAN found the structures, with the middle of a smooth cutoff at 330 eV in the searches and then at 540 eV. HSE06, DD-PBE0 and HISS are single points at those structures, at 510 eV. DD-PBE0 has 1/ε∞ = 0.25 of exact exchange, by the film's calculated ε∞, and HISS is a double range-separated hybrid. An even number of electrons was relaxed without spin, and then tested for a lower magnetic state in r²SCAN, but in the hybrids only at saddles with a narrow gap. \"HSE06, relaxed\" is no single point, but has each structure converged again in HSE06. At each charge DFT relaxed starting structures about the site, and for a full shell that stayed there a learned potential proposed more. The lowest form at the site was taken, which needn't be the lowest in the cell. Where hops were searched, it then settled, step by step, into any lower minimum that it reaches with its electrons kept, either over less than 0.2 eV or, if that minimum is no hop away, by a way no higher than its lowest hop. Values are for the settled form unless they say otherwise. Only forms with the H on metal were searched, and a hydroxyl beside trapped electrons may lie lower. Further electrons count as the defect's if a metal within 4.2 Å of the H has a good share of them, so their trap may be a new bond beside it. Some starts at −1 moved metals or an O by 1 to 3 Å to make room for one, and how fast such a form arises is unknown. The learned potential followed up only the first round of those starts, and only where that gave a new or lower form. A formation energy has the Fermi level at the conduction edge, counts O from ½O₂ and H from ½H₂ at rest, and has Kumagai and Oba's correction for a charge's images. A level (q/q′) is the Fermi level at which those charges tie. Levels are counted from the same method's conduction edge in the perfect cell, with its atoms at rest, so a negative one is in the gap and a positive one in the band. That edge is at Γ, from a 2×2×2 mesh. Electrons that spread over more than a quarter of the atoms are the band's, and give no value. Atoms' shares and charges, lengths and harmonic wavenumbers are r²SCAN's. A free energy adds the ideal gas and three modes for each atom that comes or goes, and no other change in the film's vibrations or edges. To see whether the glass itself had relaxed, each full shell's form was undone, with any missing O put back in the best of up to 25 holes. A form one hop away wasn't, and may include such a gain. It's the end of one of the lowest few hops, and others may end lower. In, Ga and Zn count as bonded to O within 2.65, 2.35 and 2.5 Å, and to H within 2.45, 2.2 and 2.25. A bond to O is broken or made if it passes that by 0.15 Å on both sides. Coordinates are in Å from the O, the vacant site, the H or the middle of two H.", "film's_making": "The film is modelled by 7 cubic, periodic and stoichiometric cells of 177 atoms, with no surface and no hydrogen of their own. A learned potential cooled each from a melt, at 30 K/ps from 1,900 to 700 K, at no pressure. Most compositions were cooled more slowly, but those like this one then tend to crystallise. 1 more of this film's cells was dropped for beginning to crystallise. r²SCAN relaxed the cells to zero pressure, though a cube keeps a shear stress of about 1 GPa, and aged them: it put a vacancy (neutral, and +2) or a proton at each O, or a hydride beside each metal atom, relaxed, undid that and relaxed again, and kept any form that was over 0.04 eV lower with no O–O or metal–metal bond. A wider search can still find lower ones. A sputtered or ALD film isn't made so, and its structure may differ.", "known_errors": "At 34 sites r²SCAN's search was repeated with twice the effort and another seed. Of their 60 forms, 49 kept their energy within 0.05 eV. Seven came out lower, by up to 0.4 eV (about 30% of r²SCAN's gap), and four higher, by up to 0.75. Forms in five compositions were relaxed again in cells eight times as large, in r²SCAN at the lower cutoff and with no new search. Some bare vacancies then gave their electrons to the band, and fell by 0.4 to 1.5 eV (30% of r²SCAN's gap or more), so the small cell can hold forms that a film wouldn't. They were all three neutral ones whose filled level lay within 0.3 eV of the conduction edge, three of 13 from there to 0.7, and seven of nine at +1 within 0.6, but none of 13 deeper forms. With electrons kept at the defect, 39 levels moved by 0.05 eV (root mean square; 4% of that gap), and 81 formation energies by 0.06, but 20 others, in which more than five atoms move over 0.5 Å, by 0.18 (15%). At the same structures, 16 r²SCAN levels differed in VASP by 0.04 eV, and 40 formation energies by 0.07 (root mean squares; 3 and 5% of the gap). From each method's conduction edge, 29 levels lay on average 0.57 eV higher in r²SCAN than in the RPA with G₀W₀'s edge, and 0.40 higher in HSE06 (19 and 14% of G₀W₀'s gap). DD-PBE0's and HISS's differed from the RPA's by 2 and 5% of it (root mean squares), though their gaps are 17% wider. Those tests were made before starts that rearrange the film were added at −1. With about twice the starts, that form's energy then stayed within 0.05 eV at 11 of 16 sites, fell at two, by up to 0.7 eV (about half of r²SCAN's gap), and rose at three, by up to 0.5. In cells eight times as large, 20 forms with two electrons trapped beside one H were relaxed again too. Five of the nine whose filled level lay over r²SCAN's conduction edge or within 0.3 eV of it gave them to the band, but none of 11 deeper ones. With their electrons kept, their levels moved by 0.05 eV (root mean square; 3% of r²SCAN's gap). ", "lab_check": "We found no measured thermodynamic level or formation energy of this defect in an amorphous film, so those and their trends with composition are unchecked. In crystalline ZnO, r²SCAN makes H on an O site a shallow donor, as is observed. Five of hydrogen's harmonic wavenumbers in crystalline ZnO and In₂O₃ were 5.3% from measured ones in r²SCAN (root mean square, with the stretches' anharmonicity taken out), which just misses our bar of 5%. This defect's two were 8% low and 5% high. HSE06's gap of amorphous InGaZnO₄ is 21% under measured ones, and DD-PBE0's and HISS's are 8 to 9% over.", "cell": {"atoms": "In60 Ga6 Zn6 O105", "side_Å": 13.36, "film's_density_g/cm³": 6.57}, "site": "cell 4, site 117 (In3), an O that was chosen at random, apart from its cell's others", "that_O_in_the_perfect_film": {"its_metals_(and_how_many_O_each_has)": "In at 2.01 Å (4 O), In at 2.12 Å (6 O), In at 2.14 Å (5 O)", "Bader_charge_e": -1.28, "electron's_potential_energy_over_the_mean_at_O_eV": 0.16, "atoms_within_3.5_Å_xyz": "O 0.00 0.00 0.00; In -1.24 1.40 0.75; In 1.10 -1.47 1.06; In 1.40 0.67 -1.48; O 2.19 -1.21 -0.85; O 2.15 2.01 -0.03; O -2.26 1.62 -1.00; In -1.89 0.04 -2.29; O -0.02 0.57 -2.96; O 0.19 -3.02 -0.52; O -0.54 -1.94 2.40; O -2.42 0.50 2.13; O -0.20 2.99 1.56; O -2.55 -1.73 -1.60"}, "cell's_gap_eV": {"r²SCAN": 1.03, "HSE06": 2.08, "DD-PBE0": 2.76, "HISS": 2.98, "HSE06, relaxed": 2.14}, "calculated_static_permittivity_in_the_correction": 14.6, "charges": [{"charge": "+1", "starting_structures": "25", "hydrogen_is": "H on metal", "hydrogen": [{"nearest_O_Å": 2.506, "its_metals": "In at 1.79 Å (3 O), In at 2.06 Å (5 O)", "Bader_charge_e": -0.44}], "from_the_chosen_site_Å": 0.37, "film's_change": {"furthest_move": "In by 0.28 Å", "bonds_made": "1 In–O"}, "atoms_within_3.5_Å_xyz": "H 0.00 0.00 0.00; In -1.26 1.20 0.40; In 1.05 -1.59 0.78; In 1.28 0.74 -1.99; O 1.95 -1.09 -1.14; O 1.95 1.93 -0.41; O -0.64 -1.99 2.04; O -2.32 1.54 -1.29; O -2.54 0.40 1.74; O -0.35 2.87 1.20; O 0.10 -3.03 -0.82; O -0.26 0.40 -3.24; O 2.55 -0.62 2.05", "H's_wavenumbers_cm⁻¹": [1666, 684, 488], "formation_energy_eV": {"r²SCAN": 2.56, "HSE06": 2.58, "DD-PBE0": 2.88, "HISS": 3.24, "HSE06, relaxed": 2.61}, "of_which_the_images'_correction_in_r²SCAN_eV": 0.1, "a_lower_form_one_hop_away": {"hop": "from H on metal to a hydroxyl", "barrier_in_r²SCAN_eV": 0.92, "formation_energy_eV": {"r²SCAN": 1.68, "HSE06": 1.65, "DD-PBE0": 1.97, "HISS": 2.5, "HSE06, relaxed": 1.68}}, "to_add_for_a_free_energy_eV": {"for its H, against 0.05 bar of H₂": {"100 °C": 0.29, "250 °C": 0.4}, "note": "Those two gases can't be in equilibrium together. In H₂, water sets a far lower potential for O, which wasn't calculated."}}, {"charge": "0", "starting_structures": "11, of which 4 gave electrons to the conduction band", "hydrogen_is": "H on metal", "hydrogen": [{"nearest_O_Å": 2.557, "its_metals": "In at 1.87 Å (5 O), In at 2.14 Å (4 O)", "Bader_charge_e": -0.43}], "trapped_electrons": {"of_the_highest_filled_level": "In with 3 O has 29% (and gains 0.39 e)"}, "from_the_chosen_site_Å": 0.4, "film's_change": {"furthest_move": "In by 2.07 Å", "move_over_0.5_Å": "3 In", "bonds_broken": "4 In–O", "bonds_made": "3 In–O"}, "trapped_electrons'_Kohn–Sham_level_eV": {"r²SCAN": 0.23, "HSE06": -0.08, "DD-PBE0": -0.7, "HISS": -0.45, "HSE06, relaxed": -0.25}, "formation_energy_eV": {"r²SCAN": 4.05, "HSE06": 3.92, "DD-PBE0": 3.95, "HISS": 4.32, "HSE06, relaxed": 3.91}}, {"charge": "−1", "starting_structures": "106, of which 68 gave electrons to the conduction band, 4 trapped their charge elsewhere in the film and 1 went to another place or bonding", "hydrogen_is": "H on metal", "hydrogen": [{"nearest_O_Å": 2.63, "its_metals": "In at 1.87 Å (5 O), In at 2.10 Å (3 O)", "Bader_charge_e": -0.48}], "trapped_electrons": {"of_the_highest_filled_level": "In with 3 O has 21% (and gains 0.70 e), In with 3 O has 14% (and gains 0.45 e)", "closest_of_those_metals": "In–In at 2.78 Å, against 3.40 in the perfect film"}, "from_the_chosen_site_Å": 0.93, "film's_change": {"furthest_move": "O by 1.86 Å", "move_over_0.5_Å": "2 O and 1 In", "bonds_broken": "3 In–O", "bonds_made": "1 In–O"}, "atoms_within_3.5_Å_xyz": "H 0.00 0.00 0.00; In 0.95 -1.58 0.29; In -1.38 1.58 0.10; O 0.26 2.40 -1.04; In 1.27 0.87 -2.19; O 1.92 -1.15 -1.66; O -0.75 -2.22 1.51; O -2.64 0.09 0.98; O 2.61 1.48 -0.56; O 2.62 -0.90 1.67; O -2.38 1.36 -1.72; Ga -2.12 -1.23 2.12; O 0.03 -3.06 -1.38; O 0.25 1.07 3.28; Ga 1.69 3.02 -0.05", "H's_wavenumbers_cm⁻¹": [1407, 758, 492], "trapped_electrons'_Kohn–Sham_level_eV": {"r²SCAN": -0.53, "HSE06": -1.17, "DD-PBE0": -1.83, "HISS": -1.77, "HSE06, relaxed": -1.24}, "formation_energy_eV": {"r²SCAN": 4.49, "HSE06": 4.24, "DD-PBE0": 3.94, "HISS": 4.34, "HSE06, relaxed": 4.19}, "of_which_the_images'_correction_in_r²SCAN_eV": 0.12, "to_add_for_a_free_energy_eV": {"for its H, against 0.05 bar of H₂": {"100 °C": 0.28}, "note": "Those two gases can't be in equilibrium together. In H₂, water sets a far lower potential for O, which wasn't calculated."}}], "level_(+1/−1)_from_the_conduction_edge_eV": {"r²SCAN": 0.96, "HSE06": 0.83, "DD-PBE0": 0.53, "HISS": 0.55, "HSE06, relaxed": 0.79}, "that_level_with_the_lower_forms_one_hop_away_eV": {"r²SCAN": 1.4, "HSE06": 1.29, "DD-PBE0": 0.99, "HISS": 0.92, "HSE06, relaxed": 1.25}, "stable_charge_at_the_conduction_edge,_before_any_hop": {"r²SCAN": "+1", "HSE06": "+1", "DD-PBE0": "+1", "HISS": "+1", "HSE06, relaxed": "+1"}, "those_methods_agree_on_it": true, "formation_energy_of_this_site's_vacancy_with_no_H,_before_any_settling_elsewhere,_by_charge_eV": {"+2": {"r²SCAN": 2.65, "HSE06": 2.88, "DD-PBE0": 3.51, "HISS": 4.11, "HSE06, relaxed": 2.95}, "0": {"r²SCAN": 2.77, "HSE06": 2.6, "DD-PBE0": 2.62, "HISS": 3.07, "HSE06, relaxed": 2.59}}, "energy_of_filling_it_from_H₂,_for_each_H,_with_electrons_at_the_conduction_edge_eV": {"from charge 0 to +1": {"r²SCAN": -0.21, "HSE06": -0.02, "DD-PBE0": 0.27, "HISS": 0.16, "HSE06, relaxed": 0.02}, "from charge +2 to +1": {"r²SCAN": -0.09, "HSE06": -0.31, "DD-PBE0": -0.62, "HISS": -0.87, "HSE06, relaxed": -0.33}}, "notes": ["At charge 0, in r²SCAN, HSE06, HISS and relaxed HSE06, the highest filled level lies over the conduction edge or within 0.6 eV of it, so in a larger cell the band may take its electrons."], "note_on_the_runs": "A run of rough relaxations has up to four, with the time of all and the steps of the longest.", "run_times": ["rough r²SCAN relaxations of a search, in our DFT code, 11 runs (177 atoms): 53 to 456 s each on 8 vCPUs (AMD EPYC).", "relaxations with a learned potential, and not DFT, 2 runs (177 atoms): 5 to 7 s each on one shared H100.", "rough r²SCAN relaxations of a search, in our DFT code, 45 runs (177 atoms): 85 to 2,144 s each on 4 vCPUs (AMD EPYC, AMD EPYC 9755, Intel Xeon).", "r²SCAN relaxation and single point, in our DFT code, 4 runs (177 atoms): 225 to 375 s each on 8 vCPUs (AMD EPYC, AMD EPYC 9755).", "single points in HSE06, DD-PBE0, HISS, with the search for lower states, in our DFT code, 3 runs (177 atoms): 43 to 89 s each on one H100.", "HSE06 relaxation and single point, in our DFT code, 3 runs (177 atoms): 26 to 51 s each on one H100.", "single points in HSE06, DD-PBE0, HISS, with the search for lower states, in our DFT code, 2 runs (177 atoms): 39 to 42 s each on one H200.", "HSE06 relaxation and single point, in our DFT code, 2 runs (177 atoms): 24 s each on one H200.", "r²SCAN force constants by finite differences, in our DFT code, 3 runs (177 atoms): 302 to 360 s each on 8 vCPUs (AMD EPYC, AMD EPYC 9755).", "the molecule O₂ in each method, in our DFT code (2 atoms): 82 s on one H200.", "the molecule H₂ in each method, in our DFT code (2 atoms): 65 s on one H200.", "rough r²SCAN relaxations of a search, in our DFT code (177 atoms): 9 s on one H200.", "r²SCAN relaxation and single point, in our DFT code (177 atoms): 12 s on one H200.", "single points in r²SCAN, HSE06, DD-PBE0, HISS, with the search for lower states, in our DFT code (177 atoms): 141 s on one H200.", "single points in HSE06, with the search for lower states, in our DFT code (177 atoms): 43 s on one H200."]}